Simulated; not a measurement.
{"formula": "Li3P", "space_group": "P6_3/mmc", "property": "phonon spectrum", "method": {"name": "harmonic phonons by finite displacements in r²SCAN", "program": "The DFT code for the forces and phonopy 4.13 for the interpolation, with our own scripts for the force constants and sums", "known_error": "In our tests of r²SCAN on insulators without moments, the highest optical frequency at Γ, without any longitudinal shift, was typically 1.3% from the measured one (91 crystals) and the entropy at 298 K 1.2% (62), with nine in ten within about 6 and 4%, but one soft polar mode was 30% too low."}, "notes": ["The force constants are from frozen waves at 12 distinct wavevectors, on a superlattice that is at least 16 Å across.", "The LO–TO splitting is from Born charges and ε∞ found by perturbation theory with r²SCAN.", "The optical frequencies at Γ are without the shift of the longitudinal modes.", "The sums over the modes are given whether or not the crystal survives to each temperature, and leave out anharmonicity and thermal expansion.", "An instability between the calculated wavevectors could be missed, as could a weak one to a uniform strain.", "The Debye temperature is that of a Debye spectrum with the same mean frequency, and can lie far from the usual one, which rests on the sound waves.", "The dispersion's lines are in the reciprocal axes of the conventional cell, and run from Γ up to the wave that doubles the primitive cell. A point with * is interpolated, which is least sure for the lowest branches, and can make a real mode imaginary. At ζ = 0 the longitudinal modes have their shift for that direction."], "caution": "The crystal's structure or ground state is in some doubt; see the notes after the results.", "values": {"has_imaginary_modes": false, "highest_frequency_cm-1": 527, "optical_frequencies_at_gamma_cm-1": [132, 132, 206, 224, 227, 227, 274, 278, 278, 327, 327, 329, 329, 340, 354, 461, 469, 469, 476, 476, 493], "highest_longitudinal_frequency_at_gamma_cm-1": 500, "frequencies_at_zone_boundary_cm-1": {"A": [87, 87, 87, 87, 162, 162, 254, 254, 254, 254, 259, 259, 329, 329, 329, 329, 360, 360, 474, 474, 474, 474, 496, 496], "M": [107, 117, 159, 169, 173, 205, 208, 210, 255, 260, 278, 292, 328, 331, 335, 349, 356, 387, 399, 460, 468, 474, 490, 527], "L": [134, 134, 165, 165, 194, 194, 210, 210, 249, 249, 266, 266, 333, 333, 337, 337, 374, 374, 433, 433, 471, 471, 517, 517]}, "dispersion_cm-1": {"(ζ, 0, 0)": {"ζ = 0": [0, 0, 0, 132, 132, 206, 224, 227, 227, 274, 279, 327, 327, 329, 329, 340, 352, 354, 461, 469, 476, 476, 493, 500], "ζ = 1/8*": [47, 58, 94, 139, 161, 181, 213, 224, 231, 272, 288, 313, 323, 328, 330, 349, 353, 356, 456, 467, 469, 476, 498, 502], "ζ = 1/4": [86, 108, 148, 151, 176, 188, 213, 216, 226, 252, 291, 296, 330, 330, 339, 348, 352, 364, 429, 464, 469, 473, 500, 512], "ζ = 3/8*": [107, 126, 147, 160, 169, 210, 214, 227, 233, 254, 275, 293, 330, 335, 335, 346, 354, 380, 407, 462, 468, 473, 494, 523], "ζ = 1/2": [107, 117, 159, 169, 173, 205, 208, 210, 255, 260, 278, 292, 328, 331, 335, 349, 356, 387, 399, 460, 468, 474, 490, 527]}, "(ζ, ζ, 0)": {"ζ = 0": [0, 0, 0, 132, 132, 206, 224, 227, 227, 274, 279, 327, 327, 329, 329, 340, 352, 354, 461, 469, 476, 476, 493, 500], "ζ = 1/6*": [98, 134, 151, 153, 175, 198, 200, 214, 247, 260, 276, 289, 312, 317, 352, 357, 359, 367, 430, 438, 472, 486, 501, 509], "ζ = 1/4": [91, 131, 153, 185, 189, 212, 212, 241, 252, 259, 267, 277, 301, 304, 352, 354, 358, 398, 411, 423, 470, 480, 506, 514], "ζ = 1/3*": [53, 155, 155, 169, 211, 214, 214, 249, 254, 275, 275, 278, 278, 286, 354, 354, 355, 409, 413, 413, 471, 471, 512, 512], "ζ = 1/2": [107, 117, 159, 169, 173, 205, 208, 210, 255, 260, 278, 292, 328, 331, 335, 349, 356, 387, 399, 460, 468, 474, 490, 527]}, "(0, 0, ζ)": {"ζ = 0": [0, 0, 0, 132, 132, 206, 227, 227, 236, 274, 279, 279, 327, 327, 329, 329, 354, 429, 461, 469, 469, 476, 476, 493], "ζ = 1/8*": [23, 23, 47, 129, 129, 204, 229, 229, 237, 275, 277, 277, 327, 327, 329, 329, 351, 418, 469, 470, 470, 476, 476, 494], "ζ = 1/4": [46, 46, 91, 119, 119, 197, 236, 236, 241, 271, 271, 275, 328, 328, 329, 329, 346, 399, 471, 471, 475, 475, 481, 497], "ζ = 3/8*": [67, 67, 105, 105, 131, 184, 245, 245, 248, 264, 264, 269, 328, 328, 329, 329, 348, 378, 472, 472, 475, 475, 491, 498], "ζ = 1/2": [87, 87, 87, 87, 162, 162, 254, 254, 254, 254, 259, 259, 329, 329, 329, 329, 360, 360, 474, 474, 474, 474, 496, 496]}}, "density_of_states": {"bin_width_cm-1": 40, "percent_of_modes": [0, 1, 4, 9, 10, 11, 12, 9, 13, 7, 6, 9, 10, 1]}, "mean_frequency_cm-1": 305, "mean_frequency_by_element_cm-1": {"Li": 332, "P": 223}, "debye_temperature_of_the_mean_frequency_K": 584, "widest_gap_cm-1": 0, "zero_point_energy_meV_per_atom": 56.6, "vibrational_free_energy_meV_per_atom": {"50 K": 57, "100 K": 55, "200 K": 47, "298 K": 30, "600 K": -59, "1000 K": -235}, "vibrational_entropy_J_per_K_mol_atoms": {"50 K": 0.7, "100 K": 3.9, "200 K": 12.5, "298 K": 20.1, "600 K": 35.7, "1000 K": 48.1}, "isochoric_heat_capacity_J_per_K_mol_atoms": {"50 K": 2.0, "100 K": 8.1, "200 K": 16.8, "298 K": 20.6, "600 K": 23.7, "1000 K": 24.5}, "isochoric_specific_heat_at_298_K_J_per_g_K": 1.59, "mean_on_site_force_constant_N_per_m": {"Li": 51, "P": 104}, "rms_displacement_along_one_axis_at_298_K_Å": {"Li": 0.141, "P": 0.09}, "rms_displacement_along_one_axis_at_0_K_Å": {"Li": 0.094, "P": 0.053}, "rms_displacement_by_axis_at_298_K_Å": {"Li": {"c": 0.148, "perpendicular to c": 0.137}, "P": {"c": 0.094, "perpendicular to c": 0.088}}}, "structure": {"cell": {"a": 4.229, "c": 7.557}, "sites": [["Li", "2b", 0, 0, 0.25], ["Li", "4f", "1/3", "2/3", 0.5843], ["P", "2c", "1/3", "2/3", 0.25]], "relaxed_in": "r²SCAN", "starting_structure": "a measured one from the Crystallography Open Database"}, "ground_state": {"method": "r²SCAN", "program": "dft", "energy_above_hull_meV_per_atom": 0, "magnetic_order": "none"}, "notes_on_the_results": {"notes": ["The zone's boundary is listed only where a wave doubles the cell. The softest mode there has 66% of its kinetic energy on P and 34% on Li, and moves the atoms mostly perpendicular to c.", "The spectrum has no gap wider than 6 cm⁻¹.", "The remaining notes are on the crystal's structure and ground state.", "Learned potentials relaxed some other structures of this formula and put them higher, and DFT didn't calculate them, so one may still be lower.", "At its size, the gap in r²SCAN is typically 20 to 40% too narrow, by our tests, and can be under half the real one."]}, "run_times": {"this_property": ["r²SCAN single point, 7 runs (8 atoms, 256 k-points): 5 to 17 s each on 4 vCPUs (AMD EPYC), summing to 92 s.", "r²SCAN single point, 46 runs: from 6 s (16 atoms, 128 k-points) to 15 s (32 atoms, 64 k-points) on 16 vCPUs (AMD EPYC), summing to 8.6 min.", "r²SCAN DFPT permittivity and Born charges with their ground state (8 atoms, 196 k-points, further k-points of its own for the field's response): 16 s on 4 vCPUs (AMD EPYC).", "phonopy, phonon spectrum and thermal properties from given force constants (8 atoms): 2 s on 4 vCPUs (Intel Xeon).", "phonopy, phonon density of states from given force constants (8 atoms): 2 s on 4 vCPUs (Intel Xeon).", "phonopy, phonon dispersion from given force constants (8 atoms): 1 s on 4 vCPUs (Intel Xeon).", "Together these used 2.4 vCPU-hours."]}}